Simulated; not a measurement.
{"formula": "Zr5ZnBi3", "space_group": "P6_3/mcm", "property": "optical response and colour of a metal", "method": {"name": "r²SCAN", "program": "dft", "known_error": "In our tests on 21 metals, its reflectance near 633 nm missed the measured one by 4 percentage points in the median, but by 19 to 28 in copper, TiN and AuAl₂, and in an earlier test by 38 in VN."}, "notes": ["The spectrum is that of independent particles, without local fields or spin–orbit coupling. The free electrons' damping isn't calculated, but taken as 0.1 eV. The transitions between bands are smeared by 0.1 eV, and their lifetimes, which would smooth peaks and dips, are left out.", "A reflectance is a flat surface's at normal incidence, and the colour is that of its mirror reflection in daylight. They and ε are means over polarisations. The film is free-standing and has that mean ε, and the sunlight is AM1.5G. The sphere is far smaller than the wavelength, and a value for a range is a mean over photon energy.", "The lowest plasmon is taken as the first energy at which ε₁ rises through zero with an ε₂ under 2, or under 5 if that zero is sharp. The strongest peak of energy loss can lie far higher. Over 8 eV ε₁ often grazes zero, so the plasmon can be many eV wide, and another zero could have counted. Its energy hasn't been tested against measurement."], "structure": {"cell": {"a": 8.81, "c": 5.925}, "sites": [["Zr", "4d", "1/3", "2/3", 0], ["Zr", "6g", 0.2638, 0, 0.25], ["Zn", "2b", 0, 0, 0], ["Bi", "6g", 0.6142, 0, 0.25]], "relaxed_in": "r²SCAN", "starting_structure": "a guess, made by putting other elements into another crystal's structure, and relaxing or resizing it with learned potentials"}, "values": {"unscreened_plasma_energy_of_free_electrons_eV": 2.48, "least_unscreened_plasma_energy_over_polarisations_eV": 2.32, "polarisation_of_plasmon_and_onset": "along c", "lowest_plasmon_eV": 16.79, "interband_onset_eV": null, "reflectance_percent": {"450 nm": 45, "550 nm": 49, "633 nm": 54, "650 nm": 55}, "permittivity_at_633_nm": {"ε1": 0.63, "ε2": 19}, "interband_ε2": {"0.5 eV": 61, "0.75 eV": 42, "1 eV": 36, "1.25 eV": 30, "1.5 eV": 26, "2 eV": 19, "3 eV": 14, "5 eV": 14}, "colour_CIELAB": {"L*": 76, "a*": 2, "b*": 5, "C*": 6}, "sunlight_absorbed_by_an_opaque_piece_percent": 46, "daylight_through_a_10_nm_film_percent": 27, "width_of_hyperbolic_range_eV": 0.0, "absorption_of_a_small_sphere_in_water_um2_per_um3": {"400 to 700 nm": 15, "700 to 1350 nm": 4.8}, "mean_interband_ε2_from_800_to_2500_nm": 37}, "ground_state": {"method": "r²SCAN", "program": "dft", "energy_above_hull_meV_per_atom": 0, "magnetic_order": "none"}, "notes_on_the_results": {"notes": ["The free electrons' plasma energy is 2.48 eV (2.3 across c and 2.8 along c). The plasmon is given for light polarised along c, where the crystal conducts best. That polarisation's ε₁ first rises through zero at 0.79 eV, but with an ε₂ of 49 that is too damped to count as a plasmon. The lowest zero that is sharp, or has little loss, is the plasmon at 16.79 eV.", "For light polarised along c, the ε₂ of the transitions between bands is already over 1 at 0.3 eV, the lowest energy that is looked at, so no onset is given. A clear window, in which it stays under 1 just above the plasmon, is looked for only where the plasmon lies under 5 eV.", "At 633 nm, by axis, ε is 3.5 + 21i across c and −5.1 + 16i along c. Depending on the polarisation, it reflects 52% across c and 57% along c, a contrast of 5 points.", "The absorption of a small sphere of it in water has no strong, clear peak between 0.5 and 5 eV, but rises to 38 μm² per μm³ by 5 eV. The sphere's plasmon needs ε₁ near −3.5 and a small ε₂.", "From 1.13 eV to 2.19 eV, ε₁ is negative for one polarisation and positive for another, and that is the widest of several such stretches. But to count as hyperbolic it has to be larger in size than ε₂ in both, and no such range is 0.05 eV wide. Within that stretch it comes nearest at 1.76 eV, where ε is 6.5 + 21i across c and −9.1 + 24i along c."]}, "run_times": {"this_property": ["r²SCAN single point with independent-particle optics (18 atoms, 200 k-points, 280 bands, k·p interpolation between the k-points): 3.6 min on 4 vCPUs (AMD EPYC)."]}}